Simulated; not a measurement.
{"series": "Cu in place of Zn at the dislocations of ZnS", "what_changes": "the dislocation", "about": "These values are gathered from the members' own records, and the series may have further members that aren't given here. A pair of members is compared in the methods that have both. The methods disagree on it if two put it in opposite orders, each by more than any stated margin, and it's otherwise too close to tell if one is within that margin. Signs are counted likewise. A percentage is null where the mean size is within the margin. Agreement between methods doesn't show that they're right.", "quantities": [{"quantity": "the binding energy at the best place found, with the Fermi level at mid-gap unless a note says otherwise, in eV (positive for attraction)", "methods_and_checks": ["Plane-wave PAW DFT, on periodic arrays of dislocations 1 to 4 nm apart. r²SCAN relaxed the structures, and the other methods are single points. This kind of calculation missed its small check against measurements. In Si, r²SCAN binds neutral O 44% and neutral B 90% more strongly than measured, and neutral Au 53% more weakly, though measurements average over sites. A weaker check of sites, mostly against images of nitride alloys, passed with 9 of 10: in eight cases in GaN, AlN and diamond (four from one experiment) r²SCAN puts the solute on the observed side of the core, as its size alone would, and in GaN it picks the dislocation that gathers more Al, but not the one that gathers more Mg. Binding energies in other hosts, and the charge levels, are unchecked."], "members": [{"member": "30° Shockley partial (S core)", "note": "Its charge is +1 at the core and −1 in the perfect crystal. Its record lists doubts.", "r²SCAN": -0.5, "HSE06": -0.01}, {"member": "30° Shockley partial (Zn core)", "note": "Its charge is −1 at the core and −1 in the perfect crystal. Its record lists doubts."}, {"member": "perfect screw dislocation (shuffle set)", "note": "Its charge is −1 at the core and −1 in the perfect crystal.", "r²SCAN": 0.27, "HSE06": 0.2, "dielectric-dependent r²SCAN hybrid": 0.27}]}]}